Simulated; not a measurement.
{"formula": "MgSi23", "space_group": "Pm-3n", "property": "surface energy and work function", "of": {"face": "(1 0 0)", "terminations": ["Mg (out of MgSi6), with 2 Si at 1.19 Å beneath it as cut", "6 Si (out of MgSi6), with 2 Si at 1.19 Å beneath it as cut"]}, "method": {"name": "r²SCAN on a slab", "program": "dft", "known_error": "In our r²SCAN tests, work functions were 0.2 eV too low on average and up to 0.7 (37 faces of 16 crystals), and five elements' mean surface energies within 21% of measurement; compounds' are untested."}, "notes": ["The surface stress is rough: in our test on one face of a metal, it went from 0.8 to 1.9 N/m with the mesh and the thickness.", "The cut shares one plane's atoms unevenly between the two sides, and a face that ends in a whole plane can have very different values.", "The cut breaks 11.5 Mg–Si (3.23 to 3.36 Å) and 7.7 Si–Si (2.36 to 2.39 Å) bonds per nm², for the two new faces together.", "The slab's two sides differ, so its energy and stress are their means, and any pair of numbers is in the order of the terminations.", "The slab is bare and stoichiometric. A learned potential (PET-OMat) chose its cut and starting positions, from which r²SCAN relaxed it, with its middle held. A reconstruction may have been missed, and no other thickness was tried."], "caution": "The crystal's structure or ground state is in some doubt; see the notes after the results.", "values": {"mean_surface_energy_J_per_m2": 1.16, "work_function_eV": [4.12, 4.89], "mean_tensile_surface_stress_averaged_over_directions_N_per_m": -0.6, "outer_atoms_move_out_from_slab_middle_A": [{"Mg": -0.69}, {"Si": {"least": -0.59, "greatest": 0.25}}]}, "structure": {"cell": {"a": 10.193}, "sites": [["Mg", "2a", 0, 0, 0], ["Si", "6c", 0.25, 0, 0.5], ["Si", "16i", 0.183, 0.183, 0.183], ["Si", "24k", 0, 0.3079, 0.117]], "relaxed_in": "r²SCAN", "starting_structure": "a calculated one from the Alexandria database", "slab": {"atoms": 48, "thickness_A": 10.2, "surface_cell": {"a": 10.19, "b": 10.19, "gamma": 90.0}}}, "ground_state": {"method": "r²SCAN", "program": "dft", "energy_above_hull_meV_per_atom": 128, "magnetic_order": "none"}, "notes_on_the_results": {"notes": ["Another cut of this face gives 1.16 J/m², as the mean of its two sides.", "The remaining notes are on the crystal's structure and ground state.", "The ground state's bands, in r²SCAN, touch or overlap only slightly, and that functional can close a real gap."]}, "run_times": {"this_property": ["The learned potential PET-OMat, first guess at the structure, which DFT may not use (48 atoms): 9 s on 4 vCPUs (Intel Xeon).", "The learned potential PET-OMat, screening and relaxations of candidate slabs, 4 runs: from 2.1 min (at most 112 atoms, 3 faces) to 9.9 min (at most 200 atoms, 4 faces) on 16 vCPUs, summing to 18 min.", "r²SCAN relaxation in a fixed cell (96 atoms, 9 k-points, cell with vacuum, 7 steps): 6 s on one H100 GPU.", "r²SCAN relaxation in a fixed cell, 4 runs (cell with vacuum): from 67 s (48 atoms, 16 k-points, 7 steps) to 2.6 min (96 atoms, 12 k-points, 8 steps) on 16 vCPUs, summing to 6.9 min.", "r²SCAN single point, 2 runs: 4 s (48 atoms, 192 k-points) and 4 s (96 atoms, 16 k-points, cell with vacuum) on one H100 GPU.", "r²SCAN single point, 4 runs (cell with vacuum): from 55 s (48 atoms, 36 k-points) to 2.2 min (96 atoms, 24 k-points) on 16 vCPUs (Intel Xeon), summing to 6.9 min.", "r²SCAN single point, 2 runs (48 atoms): 91 s (252 k-points) and 3.9 min (216 k-points) on 4 vCPUs (Intel Xeon).", "Together these used 8.8 vCPU-hours and 14 s of an H100.", "These runs were for 5 cuts of its faces together."]}}